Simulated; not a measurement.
{"formula": "Fe", "space_group": "Im-3m", "property": "relaxed structure and ground state", "method": {"name": "r²SCAN+D3", "program": "dft", "in_general": "The crystal is relaxed with density functional theory in a plane-wave PAW code, using r²SCAN+D3, with spin. That is r²SCAN, a meta-GGA functional, with the D3(BJ) correction for dispersion forces. DFT starts from a learned potential's guess (PET-MAD or PET-OMat) where that lies near the starting structure, and from the starting structure too where the guess goes far. A few collinear magnetic orders are tried wherever a moment survives, and the relaxation keeps the starting symmetry unless such an order lowers it. All this is at 0 K, for perfectly ordered crystals, without zero-point energy, spin–orbit coupling or a Hubbard U. D3 adds an attraction between pairs of atoms, whose strength goes by their elements and their numbers of neighbours. It is used with Becke–Johnson damping and without its three-body term. D4 has one, but its pair terms differ too, since they depend on charges and have other fitted numbers. In the binding between layers, chains or molecules, that difference outweighed the triples in about half of 38 crystals that we compared. For some elements the pairs' strength can change abruptly with the number of neighbours, which put steps of up to 75 meV per atom in the energies of their measured crystals as we scaled the cells. Such steps turned up with Cr, Mn, Fe, Co, Ni, Ge, Mo, Tc, Ru, Pd, In, Sn, W, Re, Tl and Pb, though seldom with some of them.", "caveats": ["In our tests, without D3, r²SCAN made most magnetic metals' net moments too large, a few by over half. A weak moment can be several times too large, and even a large one may not be real."]}, "notes": ["In our tests, without D3, r²SCAN made most magnetic metals' net moments too large, a few by over half. A weak moment can be several times too large, and even a large one may not be real.", "The dispersion term of r²SCAN+D3 can change abruptly with an atom's number of neighbours. As we scaled measured crystals' cells, this put steps of up to 43 meV per atom in the energies of some with Fe. We didn't check this crystal or its elements' references for such a step. One could make its cell and energy wrong."], "structure": {"cell": {"a": 2.855}, "sites": [["Fe", "2a", 0, 0, 0]], "relaxed_in": "r²SCAN+D3", "starting_structure": "a measured one from the Crystallography Open Database", "before_relaxation": {"space_group": "Im-3m", "cell": {"a": 2.865}, "sites": [["Fe", "2a", 0, 0, 0]]}}, "values": {"volume_Å3_per_atom": 11.64, "density_g_per_cm3": 7.97, "formation_energy_eV_per_atom": 0.0, "band_gap_eV": 0.0, "magnetic_order": "ferromagnetic", "net_spin_moment_μB_per_formula_unit": 2.64, "largest_atomic_spin_moment_μB": 2.79}, "measured": ["Measured at 298 K: a = 2.865 Å (Zhang and Guyot, Physics and Chemistry of Minerals, 1999; COD 9006587). The relaxed volume is 1.0% smaller."], "notes_on_the_results": {"notes": ["Relaxed Fe: space group Im-3m, 1 atom in the primitive cell, 11.64 Å³ per atom, 7.97 g/cm³", "Neighbours: Fe has 14 Fe (8 at 2.47 and 6 at 2.86 Å).", "Formation energy: 0.000 eV per atom, from ferromagnetic bcc Fe (space group Im-3m).", "Magnetism: ferromagnetic, with a net moment of 2.64 μB per formula unit (μ₀M = 2.645 T). The moments within atomic spheres, whose radii are about 0.4 of each atom's shortest bond and so grow with it, are Fe 2.79 μB.", "This is the lowest state found from seven collinear starts. On the structure relaxed from parallel spins, rougher runs with fewer k-points give the states these energies in meV per Fe, by the share of Fe–Fe pairs that are opposed: parallel, 0; 1/4 at 2.47 Å and 1/3 at 2.86 Å, +156; half at 2.47 Å and 1/3 at 2.86 Å, +266; half at 2.47 Å and all at 2.86 Å, +341; half at 2.47 Å and 2/3 at 2.86 Å, +364; all at 2.47 Å and none at 2.86 Å, +737. One opposed order ends in a cell of another shape, which differs from this one by a strain of up to 19%, and lies 319 meV per Fe above this state. That isn't a coupling of the spins, so the list's differences are counted instead. An order that turns over less often, as with two layers up and two down, or unevenly, as with one spin in four, lies closer to parallel spins, at +139 meV per Fe with the full k-points, but isn't counted as the best other state. The list leaves out the state without moments, which lies at +1213.", "Band gap (r²SCAN+D3): none, so it is a metal. The density of states at the Fermi level, averaged over about 0.1 eV, is 0.72 per eV per atom. Its spin polarisation is 65%, in favour of the minority spin."]}, "run_times": {"this_calculation": ["r²SCAN+D3 single point, 11 runs: from 1 s (1 atom, 17×17×17 k-mesh, light settings) to 15 s (4 atoms, 2,000 k-points, spin-polarised, light settings) on 4 vCPUs, summing to 65 s.", "r²SCAN+D3 relaxation, 2 runs (1 atom, spin-polarised): 26 s (20×20×20 k-mesh, 7 steps) and 36 s (27×27×27 k-mesh, 4 steps) on 4 vCPUs (Intel Xeon).", "r²SCAN+D3 relaxation, 5 runs (spin-polarised): from 19 s (2 atoms, 4,032 k-points, 10 steps) to 1.8 min (4 atoms, 810 k-points, 10 steps) on 16 vCPUs (AMD EPYC), summing to 4.2 min.", "r²SCAN+D3 single point with band energies (1 atom, 27×27×27 k-mesh, bands at 514 k-points, spin-polarised): 13 s on 4 vCPUs (Intel Xeon).", "s-dftd3, D3 dispersion energies at several volumes (1 atom): 1 s on 4 vCPUs (AMD EPYC).", "Together these used 77 vCPU-minutes."]}}